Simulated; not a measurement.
{"material": "amorphous SiO₂/largely crystalline HfO₂ with an oxide layer of 75% Sr and 25% Nb", "family": "dipole layers between amorphous silica and largely crystalline hafnia", "design": {"dopant": "Nb", "codopant": "Sr", "share": 75}, "added_cations_1e14_per_cm2": {"Nb": 1.81, "Sr": 5.44}, "method": "Learned potentials made this structure. NEP89 quenched the two films, and PET-MAD relaxed them, and then, with every mass set to 25 u, melted the middle of the stack at 5000 K, held it at 3200 K for 4.5 ps, cooled it to 1400 K in 9 ps and then to 100 K, and relaxed it. r²SCAN at 500 eV (PAW, Γ point, dipole correction) then relaxed it for up to 12 steps, towards 0.12 eV/Å. Atoms tagged 0 stayed where the potentials put them, and those tagged 2 moved as one body. The undoped stacks' and crystalline oxides' values were calculated beforehand in the DFT code, with the same PAW files. A threshold shift is the vacuum step of a blank, which is the same stack with a layer of HfO₂, less this stack's.", "check_against_measurements": "This method missed its check: for six elements, differences between mean shifts were 0.32 V off, where 0.25 was allowed and predicting no change gives 0.44. That supports a large change's direction, and not its size. The other quantities are unchecked. No measured shift was compared for Nb. Measured with Sr alone, in other stacks: the most negative of five caps of unknown dose (Kirsch et al., Applied Physics Letters, 2008), whose shifts were 0.25 to 0.6 V in size (Sivasubramani et al., VLSI Symposium 2007).", "limits": "There is no silicon channel, gate metal or fixed charge, and the layer was put at the interface by hand. The potentials have no explicit long-range electrostatics. PET-MAD's energies favour large dipoles more than r²SCAN's do, so it probably exaggerates differences between layers. The slab's free faces can set its gap. The melt's height is fixed by an assumed volume for each oxide, which the added thickness mostly repeats.", "note": "This is one small glass. Its step scatters from glass to glass by 0.6 to 1.2 V, depending on the layer, so only the mean of many is a prediction. A state's shares are as the DFT code divides it among the atoms, and another division would give other shares.", "zero_of_the_shifts": "The blank only adds HfO₂ to HfO₂, which should shift nothing, yet its vacuum step lies 0.26 ± 0.05 V from that of the stack with no layer, for an unknown cause. So the zero of these shifts is unsure by about that much, and those from the blank were mostly more negative than the measured ones.", "threshold_shift_of_all_cells_V": {"mean": -0.974, "standard_error": 0.083, "cells": 128, "mean_from_the_stack_with_no_layer": -0.709}, "r2SCAN": {"vacuum_step_hafnia_less_silica_eV": -1.003, "slab_gap_eV": 3.606, "highest_filled_state_shares": {"O": 0.95, "Si": 0.0, "Hf": 0.04, "Sr": 0.0, "Nb": 0.0}, "lowest_empty_state_shares": {"O": 0.34, "Si": 0.01, "Hf": 0.03, "Sr": 0.01, "Nb": 0.61}, "threshold_shift_V": -0.051, "largest_force_left_eV_per_angstrom": 0.085, "dopants": {"Nb": {"effective_coordination_number": 4.62, "oxygen_bond_angstrom": 1.909, "share_of_its_oxygens_on_Si": 0.22, "share_of_its_oxygens_on_Hf": 0.44}, "Sr": {"effective_coordination_number": 5.59, "oxygen_bond_angstrom": 2.553, "share_of_its_oxygens_on_Si": 0.5, "share_of_its_oxygens_on_Hf": 0.54}}, "Si_O_Si_bridges": 42, "oxygens_on_one_Si": 11, "O_O_bonds": 0}, "structure_from_the_learned_potentials": {"cell_angstrom": [10.5, 10.5, 29.0], "elements": "O Si O O O Si Si Si Si O O Si O O Si O O Si O O O Si O O O O O Si Si Si O O O O O Si O Si O Si O O O Si Si O O O Si Si O O Si O Si O O O O O O Si O O Si O O O O O O Si Hf O O Hf O Hf O Hf O O Hf O Hf O O O O O Hf Hf Hf O O Hf O O O Hf O Hf O Hf O O O O Hf Hf Hf Hf O Hf O O O Hf O O O O O Hf O Hf O O O O Hf O O O O Hf O O O O O Hf O O O O O O O Sr O O O O Sr Sr Nb Sr O O Sr Sr Nb", "tags": "0001011010000111101011011110001101000101110000011001111010000110010101112222112111222211111122212211222211112211122221122121221111122111212222111111111111111111111", "positions_angstrom": [[9.705, 2.914, 5.14], [5.353, 4.503, 6.55], [2.316, 9.972, 5.664], [5.606, 3.926, 10.664], [0.91, 6.389, 7.48], [0.085, 9.227, 13.621], [6.065, 0.125, 11.417], [0.956, 6.766, 5.881], [3.144, 6.911, 10.926], [6.154, 0.969, 7.746], [7.594, 1.298, 5.578], [10.492, 2.656, 8.29], [0.578, 3.699, 7.194], [5.39, 10.177, 10.002], [4.603, 2.652, 10.753], [1.902, 7.295, 9.941], [2.046, 10.108, 10.265], [9.18, 1.547, 5.916], [4.299, 1.908, 9.372], [6.654, 5.392, 6.171], [4.301, 6.11, 10.202], [2.415, 9.5, 11.744], [1.204, 1.643, 8.668], [0.687, 3.965, 11.647], [9.587, 8.013, 13.93], [5.654, 9.795, 12.711], [8.63, 4.442, 11.946], [7.882, 5.614, 7.176], [3.874, 9.891, 6.201], [2.011, 6.292, 8.666], [1.165, 8.697, 12.448], [6.677, 6.236, 10.045], [5.508, 2.968, 6.033], [3.686, 1.28, 15.18], [10.183, 0.298, 5.567], [0.75, 9.684, 6.13], [4.953, 0.424, 5.498], [8.119, 6.226, 9.32], [9.308, 1.839, 7.515], [2.114, 4.372, 11.03], [10.03, 0.033, 10.043], [5.48, 1.681, 11.757], [0.666, 5.363, 5.058], [6.073, 1.426, 6.18], [3.725, 6.947, 6.363], [9.153, 5.271, 6.332], [5.13, 4.514, 8.171], [2.037, 4.819, 9.448], [9.657, 3.513, 11.168], [10.303, 4.247, 5.873], [4.221, 5.457, 5.906], [9.847, 3.386, 9.566], [0.915, 0.077, 9.154], [9.782, 10.379, 12.781], [5.515, 5.187, 9.619], [3.804, 10.355, 7.765], [9.359, 2.026, 11.693], [2.442, 7.147, 5.427], [4.506, 8.368, 6.126], [0.769, 9.697, 7.763], [0.193, 8.203, 5.664], [1.103, 4.997, 15.887], [7.655, 0.14, 11.194], [7.91, 7.113, 7.827], [4.909, 0.551, 8.715], [3.531, 8.255, 11.688], [7.689, 4.542, 8.398], [3.192, 3.211, 11.324], [3.37, 6.848, 7.96], [3.07, 0.075, 12.738], [9.414, 6.478, 10.123], [9.226, 0.461, 11.39], [0.83, 6.647, 23.504], [0.822, 2.645, 21.936], [0.83, 5.17, 22.12], [4.328, 1.393, 23.516], [9.456, 3.818, 20.259], [4.26, 2.331, 19.736], [2.58, 5.497, 23.936], [0.811, 2.401, 19.714], [7.763, 3.8, 18.297], [4.452, 6.216, 18.327], [6.077, 4.056, 22.41], [6.08, 0.245, 23.942], [0.826, 1.39, 23.516], [7.826, 10.424, 22.122], [9.791, 6.62, 19.584], [2.51, 1.355, 19.748], [6.013, 3.813, 20.217], [7.786, 9.087, 18.3], [9.439, 4.954, 18.489], [6.133, 5.159, 18.7], [7.828, 6.646, 23.506], [4.324, 7.894, 21.928], [0.828, 10.425, 22.114], [2.696, 5.066, 18.545], [2.577, 2.687, 23.89], [7.823, 2.647, 21.93], [9.481, 1.305, 19.942], [9.501, 10.467, 18.392], [6.08, 7.936, 23.884], [7.827, 1.395, 23.514], [4.329, 10.421, 22.127], [2.578, 4.055, 22.414], [4.576, 4.41, 14.655], [6.093, 9.036, 20.317], [2.597, 9.041, 20.242], [2.365, 6.624, 19.709], [6.078, 9.308, 22.412], [9.577, 9.311, 22.4], [6.016, 10.314, 18.719], [4.135, 3.092, 15.985], [0.506, 1.293, 17.921], [4.328, 6.641, 23.511], [2.572, 7.939, 23.881], [9.57, 2.691, 23.892], [7.824, 7.896, 21.921], [4.308, 7.725, 19.772], [6.168, 6.554, 20.119], [9.579, 5.502, 23.934], [4.327, 5.17, 22.121], [1.067, 5.609, 14.408], [9.578, 7.942, 23.871], [7.884, 7.711, 19.768], [4.324, 2.643, 21.931], [2.576, 9.307, 22.406], [10.096, 5.202, 16.556], [0.846, 4.08, 18.54], [2.512, 5.745, 11.92], [6.052, 1.25, 20.182], [0.845, 8.007, 19.832], [9.579, 0.247, 23.932], [6.078, 5.495, 23.934], [9.546, 9.108, 20.272], [8.421, 2.218, 14.736], [7.755, 2.435, 19.831], [2.573, 0.245, 23.935], [4.276, 3.739, 18.023], [7.827, 5.174, 22.119], [0.83, 7.896, 21.918], [6.075, 2.688, 23.885], [9.576, 4.059, 22.415], [2.75, 3.844, 20.25], [6.122, 2.673, 16.053], [6.223, 0.101, 15.192], [9.003, 0.076, 16.361], [1.902, 3.528, 15.935], [2.137, 5.943, 16.768], [0.82, 9.79, 14.912], [10.255, 6.334, 12.382], [4.578, 8.951, 18.253], [7.763, 6.318, 18.134], [4.603, 1.131, 18.081], [3.887, 8.85, 14.994], [9.474, 7.908, 16.269], [6.807, 3.548, 13.354], [4.445, 10.318, 14.199], [3.3, 6.487, 14.467], [0.438, 8.955, 18.081], [7.57, 1.172, 18.076], [2.601, 10.29, 17.686], [0.311, 1.583, 15.323], [7.45, 1.275, 15.97]]}, "structure_after_r2SCAN": {"cell_angstrom": [10.5, 10.5, 29.0], "elements": "O Si O O O Si Si Si Si O O Si O O Si O O Si O O O Si O O O O O Si Si Si O O O O O Si O Si O Si O O O Si Si O O O Si Si O O Si O Si O O O O O O Si O O Si O O O O O O Si Hf O O Hf O Hf O Hf O O Hf O Hf O O O O O Hf Hf Hf O O Hf O O O Hf O Hf O Hf O O O O Hf Hf Hf Hf O Hf O O O Hf O O O O O Hf O Hf O O O O Hf O O O O Hf O O O O O Hf O O O O O O O Sr O O O O Sr Sr Nb Sr O O Sr Sr Nb", "tags": "0001011010000111101011011110001101000101110000011001111010000110010101112222112111222211111122212211222211112211122221122121221111122111212222111111111111111111111", "positions_angstrom": [[9.705, 2.914, 5.14], [5.353, 4.503, 6.55], [2.316, 9.972, 5.664], [5.606, 3.923, 10.655], [0.91, 6.389, 7.48], [0.152, 9.336, 13.581], [6.078, 0.127, 11.414], [0.956, 6.766, 5.881], [3.158, 6.9, 10.904], [6.154, 0.969, 7.746], [7.594, 1.298, 5.578], [10.492, 2.656, 8.29], [0.578, 3.699, 7.194], [5.4, 10.178, 9.995], [4.6, 2.646, 10.742], [1.901, 7.289, 9.937], [2.054, 10.062, 10.168], [9.18, 1.547, 5.916], [4.291, 1.908, 9.359], [6.654, 5.392, 6.171], [4.326, 6.117, 10.186], [2.435, 9.499, 11.645], [1.204, 1.643, 8.668], [0.676, 3.936, 11.612], [9.631, 8.14, 13.869], [5.657, 9.814, 12.715], [8.619, 4.526, 11.877], [7.882, 5.614, 7.176], [3.874, 9.891, 6.201], [2.011, 6.292, 8.666], [1.199, 8.74, 12.414], [6.701, 6.224, 10.059], [5.508, 2.968, 6.033], [3.45, 1.294, 14.949], [10.183, 0.298, 5.567], [0.75, 9.684, 6.13], [4.953, 0.424, 5.498], [8.125, 6.228, 9.304], [9.308, 1.839, 7.515], [2.106, 4.363, 11.026], [10.024, 0.046, 10.017], [5.503, 1.686, 11.729], [0.666, 5.363, 5.058], [6.073, 1.426, 6.18], [3.725, 6.947, 6.363], [9.153, 5.271, 6.332], [5.13, 4.514, 8.171], [2.046, 4.818, 9.442], [9.63, 3.562, 11.122], [10.303, 4.247, 5.873], [4.221, 5.457, 5.906], [9.852, 3.439, 9.524], [0.904, 0.08, 9.131], [9.879, 10.511, 12.733], [5.53, 5.185, 9.613], [3.804, 10.355, 7.765], [9.254, 2.078, 11.59], [2.442, 7.147, 5.427], [4.506, 8.368, 6.126], [0.769, 9.697, 7.763], [0.193, 8.203, 5.664], [0.783, 5.014, 15.609], [7.671, 0.069, 11.203], [7.91, 7.113, 7.827], [4.909, 0.551, 8.715], [3.546, 8.257, 11.638], [7.689, 4.542, 8.398], [3.195, 3.206, 11.323], [3.37, 6.848, 7.96], [3.09, 0.149, 12.528], [9.466, 6.49, 10.018], [9.216, 0.503, 11.35], [0.463, 6.86, 23.096], [0.454, 2.858, 21.528], [0.462, 5.383, 21.712], [3.961, 1.606, 23.109], [9.06, 4.038, 19.858], [3.917, 2.523, 19.356], [2.212, 5.71, 23.528], [0.48, 2.593, 19.334], [7.377, 3.978, 17.895], [4.083, 6.448, 17.912], [5.71, 4.269, 22.002], [5.712, 0.458, 23.535], [0.459, 1.603, 23.108], [7.458, 10.637, 21.714], [9.43, 6.836, 19.084], [2.18, 1.551, 19.335], [5.674, 4.014, 19.842], [7.436, 9.269, 17.896], [9.066, 5.106, 18.088], [5.757, 5.36, 18.314], [7.461, 6.859, 23.099], [3.957, 8.107, 21.521], [0.461, 10.638, 21.707], [2.359, 5.249, 18.174], [2.209, 2.9, 23.483], [7.456, 2.859, 21.523], [9.143, 1.515, 19.605], [9.203, 10.649, 18.075], [5.713, 8.149, 23.476], [7.46, 1.608, 23.107], [3.962, 10.634, 21.72], [2.211, 4.268, 22.007], [4.363, 4.504, 14.552], [5.724, 9.254, 19.872], [2.235, 9.234, 19.84], [2.019, 6.805, 19.325], [5.71, 9.521, 22.004], [9.21, 9.524, 21.993], [5.651, 10.504, 18.228], [3.939, 3.083, 15.797], [0.15, 1.494, 17.563], [3.961, 6.854, 23.104], [2.204, 8.152, 23.474], [9.203, 2.904, 23.485], [7.456, 8.109, 21.514], [3.937, 7.954, 19.362], [5.799, 6.76, 19.718], [9.212, 5.714, 23.526], [3.96, 5.383, 21.713], [0.878, 5.476, 14.092], [9.211, 8.155, 23.464], [7.505, 7.909, 19.37], [3.957, 2.855, 21.523], [2.209, 9.52, 21.999], [9.708, 5.129, 16.125], [0.485, 4.292, 18.216], [2.52, 5.74, 11.889], [5.699, 1.426, 19.714], [0.506, 8.174, 19.438], [9.212, 0.46, 23.524], [5.711, 5.708, 23.527], [9.185, 9.302, 19.87], [8.186, 2.187, 14.336], [7.403, 2.629, 19.442], [2.206, 0.457, 23.527], [4.022, 3.97, 17.709], [7.46, 5.386, 21.711], [0.463, 8.108, 21.51], [5.708, 2.9, 23.478], [9.209, 4.271, 22.008], [2.402, 4.03, 19.856], [5.933, 2.708, 15.616], [5.947, 0.001, 15.299], [8.807, 0.149, 16.008], [1.703, 3.618, 15.806], [1.64, 6.133, 16.477], [0.888, 10.002, 14.819], [10.203, 6.45, 12.259], [4.187, 9.185, 17.838], [7.387, 6.505, 17.705], [4.262, 1.418, 17.593], [3.656, 8.854, 14.8], [8.978, 8.037, 16.098], [6.678, 3.766, 13.284], [4.303, 10.323, 14.094], [3.068, 6.508, 14.39], [0.106, 9.137, 17.713], [7.322, 1.344, 17.688], [2.211, 10.45, 17.142], [0.078, 1.757, 14.926], [7.256, 1.306, 15.649]]}, "run_times": ["melt and quench of 2 cells with the learned potential PET-MAD, 64 runs (163 atoms): 3,030 to 8,620 s each on 4 vCPUs (AMD EPYC, Intel Xeon).", "r²SCAN relaxation, 128 runs (163 atoms): 146 to 1,236 s each on 16 vCPUs (AMD EPYC, Intel Xeon).", "HSE06 single point, 4 runs (163 atoms): 432 to 804 s each on 16 vCPUs (AMD EPYC)."]}